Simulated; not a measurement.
{"formula": "CuInSe2", "space_group": "I-42d", "property": "point defect", "of": {"defect": "Sn on In's site"}, "method": {"name": "HSE06 supercell at one k-point, with the atoms relaxed from where r²SCAN left them after a search in PBEsol, and corrected for its size, with r²SCAN's changes of energy in a larger supercell of 128 atoms", "program": "VASP 6.6.1, with our DFT code for the band gap and the permittivities, and pydefect 0.10.1 for the correction", "known_error": "Twenty donors' levels were 0.13 eV from measured ones on average, but the eight deeper than 0.1 eV were 0.3 off and the worst 1.2; those tests had no larger supercell, no relaxation in the hybrid and no host whose gap r²SCAN closes."}, "notes": ["Charges from +1 to −1 were calculated, in a supercell of 48 atoms whose images lie 10.9 Å apart. There, at one mean-value k-point, away from Γ, VASP relaxed eight defect structures with PBEsol, and then, with r²SCAN, the best at each charge that the defect held. A relaxation stops, often at its first step in the second functional, once it is predicted to gain under 4 meV more in the first or 8 meV in the second, and that gain is counted. One that runs out of steps may have up to 50 meV left. The size correction (after Kumagai and Oba) uses a static permittivity of 14.3 to 14.7 by axis, from our DFT code's perturbation theory with r²SCAN. That functional gives this crystal next to no gap, so the permittivity is a rough one, from a coarse k-mesh that avoids the points of high symmetry.", "A shallow level's depth isn't the hybrid's own, since the model takes its mass and permittivity from the study in r²SCAN.", "The remaining notes are on the crystal's structure and ground state.", "r²SCAN puts Cu's and Ag's filled d levels too high, so such a compound's gap is typically 0.6 to 1.1 eV too narrow, and can close."], "caution": "Some of these results are doubtful; see the notes after them.", "values": {"host_band_gap_eV": 0.86, "stable_charges": [1, 0], "further_charges_may_be_stable": true, "transition_levels": [{"charges": "+1/0", "above_valence_band_eV": 0.86, "below_conduction_band_eV": 0.0, "kind": "shallow donor"}]}, "structure": {"cell": {"a": 5.803, "c": 11.67}, "sites": [["Cu", "4a", 0, 0, 0], ["In", "4b", 0, 0, 0.5], ["Se", "8d", 0.2205, 0.25, 0.125]], "relaxed_in": "r²SCAN", "starting_structure": "a measured one from the Crystallography Open Database"}, "ground_state": {"method": "r²SCAN", "program": "our DFT code", "energy_above_hull_meV_per_atom": 0, "magnetic_order": "none"}, "notes_on_the_results": {"notes": ["VASP then relaxed the perfect cell and three of the defect's structures in HSE06, on the same lattice. The perfect cell's atoms moved by up to 0.03 Å, which gained 0.13 eV, and the defect's structures were given the same moves beforehand. The valence-band top is the perfect cell's highest level, moved by r²SCAN's step from its k-point to the true top. The gap of 0.86 eV is HSE06's by our DFT code on r²SCAN's structure, plus the 0.11 eV by which relaxing widened it at the cell's k-point.", "With r²SCAN, VASP also relaxed the states that are stable or nearly so in a larger supercell, of 128 atoms whose images lie 16.4 Å apart, and corrected them likewise. That changed their energies by −0.02 eV at +1 and −0.03 eV at 0. HSE06 wasn't run in that cell, and its energies at those charges are given the same changes.", "As the Fermi level rises through the gap, the defect's charge goes from +1 to 0. (+1/0) is shallow: no deeper state of its electron was found, and a hydrogen-like model with a calculated band mass of 0.067 free-electron masses binds it by under 0.01 eV. No negative state was found to be stable in the gap (though the crossing (+1/−1) lies only 0.33 eV inside the conduction band).", "Counting from the valence-band top, the study from r²SCAN's energies, in HSE06's gap of 0.75 eV on r²SCAN's structure, has (+1/0) shallow, under 0.01 eV from the conduction-band bottom by a hydrogen-like model.", "At a charge of +1, it has 4 Se at 2.57 Å, where In had 4 Se at 2.60 Å.", "The defect's own relaxation in HSE06 gained 0.01 eV at +1, 0.01 eV at 0 and 0.01 eV at −1.", "A DX centre isn't ruled out, since the search has missed that deep state of charge −1 in other such donors. With so narrow a gap in r²SCAN the bands are far from parabolic, so the band mass is rough, and so is a shallow level's depth. Only the nearest neighbours are listed, so longer bonds may be left out.", "In r²SCAN the crystal's bands meet or nearly do, so its step to the valence-band top is rough."]}, "run_times": {"this_property": ["Our DFT code, r²SCAN single point (8 atoms, 75 k-points): 8 s on 4 vCPUs (AMD EPYC).", "Our DFT code, HSE06 single point with band energies, 2 runs (8 atoms, 75 k-points): 48 s (bands at 1 k-point) and 62 s (bands at 3 k-points) on 16 vCPUs (AMD EPYC).", "Our DFT code, HSE06 single point (8 atoms, 75 k-points): 34 s on 16 vCPUs (AMD EPYC).", "Our DFT code, r²SCAN single point with band energies (8 atoms, 5×5×5 k-mesh, bands at 4 k-points): 9 s on 4 vCPUs (AMD EPYC).", "Our DFT code, r²SCAN DFPT permittivity and Born charges with their ground state (8 atoms, 75 k-points): 13 min on 4 vCPUs (AMD EPYC).", "Our DFT code, r²SCAN DFPT Γ-point phonons with their ground state (8 atoms, 75 k-points): 11 min on 16 vCPUs (AMD EPYC).", "pydefect, finite-size charge corrections, 11 runs: 2 to 3 s each on 4 vCPUs, summing to 25 s.", "Its runs, timed or not, include those on the perfect crystal, and the semilocal search for the defect's structures."]}}